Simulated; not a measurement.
{"formula": "Ti2O2(PO4)", "space_group": "C2/m", "property": "Bader charges", "method": {"name": "r²SCAN+U (U = 1.4 eV on Ti), with Bader's analysis of the density", "program": "our DFT code", "known_error": "In our tests on over 100 crystals, our DFT code's and VASP's mean charges of an element differed by 0.01 e in the median, and by about 0.3 e at most, in perchlorates, where our DFT code's match a calculation with all the electrons."}, "notes": ["Sites are numbered by element in the order of the structure's list, and are given only where an element's atoms differ by 0.05 e or more.", "A Bader charge is not an oxidation state: in a salt it's usually smaller, and in an alloy it also counts how the atoms share the space.", "Our own script averages the atoms' charges, and gives any maximum of the density on a bond between two like atoms of a non-metal or metalloid to those atoms.", "The remaining notes are on the crystal's structure and ground state.", "r²SCAN+U can choose the wrong magnetic order, or give one to a crystal that really has none.", "A U can give moments to a compound with one d electron that really has none, as it does the metal SrVO₃, and VO₂, whose ions really pair.", "With a U, an order of the d orbitals can distort a crystal far more than it really does."], "caution": "The crystal's structure or ground state is in some doubt; see the notes after the results.", "values": {"mean_charges_e": {"Ti": 2.22, "P": 3.91, "O": -1.39}, "charges_of_unlike_sites_e": {"Ti1": 2.12, "Ti2": 2.33, "O1": -1.19, "O2": -1.17, "O3": -1.51, "O4": -1.49}, "mean_basin_volumes_Å3": {"Ti": 9.6, "P": 2.8, "O": 19.7}}, "structure": {"cell": {"a": 13.287, "b": 9.515, "c": 5.878, "beta": 111.33}, "sites": [["Ti", "4i", 0.1531, 0, 0.3485], ["Ti", "4i", 0.3249, 0, 0.9905], ["P", "4g", 0, 0.2478, 0], ["O", "4i", 0.2356, 0, 0.6822], ["O", "4i", 0.2525, 0, 0.1867], ["O", "8j", 0.0558, 0.1576, 0.2256], ["O", "8j", 0.0832, 0.3419, 0.9472]], "relaxed_in": "r²SCAN+U (U = 1.4 eV on Ti)", "starting_structure": "a calculated one from the Alexandria database"}, "ground_state": {"method": "r²SCAN+U", "program": "our DFT code", "energy_above_hull_meV_per_atom": 168, "magnetic_order": "antiferromagnetic", "kind_of_order_is_decided_in_this_method": false}, "notes_on_the_results": {"notes": ["The basins leave out 19% of the cell, where the density is under 0.001 electrons per bohr³.", "The remaining notes are on the crystal's structure and ground state.", "The crystal's relaxation began in space group Ibam with 18 atoms in the primitive cell, and didn't keep that symmetry.", "The magnetic order is undecided, since the lowest states are too close to rank with confidence.", "The gap depends on the order: in r²SCAN+U and on the same k-points, another state, with a net moment of 1.0 μB per formula unit, has a gap that is 0.14 eV narrower."]}, "run_times": {"this_property": ["Our DFT code, r²SCAN+U single point with Bader charges (18 atoms, 120 k-points, spin-polarised): 47 s on 16 vCPUs (AMD EPYC)."]}}